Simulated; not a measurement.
{"formula": "SnP2O6F2", "space_group": "P-3", "property": "dielectric response", "method": {"name": "r²SCAN perturbation theory for the field, and r²SCAN+rVV10 finite displacements for the vibrations, at 0 K", "program": "dft", "known_error": "In our tests against measurements, in r²SCAN, electronic permittivities of main-group and closed-shell compounds were typically 4% too high (65 crystals), and static ones under 20 were 4% off (85, mostly measured at room temperature)."}, "notes": ["The indices and the reflectance, at normal incidence, hold well below the gap and above the vibrations, and the polarisability is by Clausius and Mossotti's relation. A single permittivity is a mean over directions, and the single index and the reflectance follow from the mean electronic permittivity. The principal indices are listed lowest first, and the birefringence is their spread.", "Tensors have x along a and y in the plane of a and b, and a Born tensor is that of the atom at its site's listed position, with a row for each direction of the field.", "The listed frequencies are harmonic, at Γ and transverse, with each degenerate set given once. Stability away from Γ wasn't calculated.", "The values leave out spin–orbit coupling.", "The remaining notes are on the crystal's structure and ground state.", "The gap in r²SCAN+rVV10 is typically 20 to 30% too narrow, by our tests."], "caution": "The crystal's structure or ground state is in some doubt; see the notes after the results.", "values": {"static_permittivity": 4.83, "electronic_permittivity": 2.44, "ionic_permittivity": 2.39, "refractive_index": 1.56, "principal_refractive_indices": [1.504, 1.589, 1.589], "birefringence": 0.085, "reflectance_below_the_gap": 0.048, "electronic_polarisability_Å3_per_formula_unit": 11.2, "static_permittivity_tensor": [[5.43, 0, 0], [0, 5.43, 0], [0, 0, 3.61]], "electronic_permittivity_tensor": [[2.52, 0, 0], [0, 2.52, 0], [0, 0, 2.26]], "born_charges_e": [{"site": "Sn", "mean": 4.14, "tensor": [[4.54, 0.51, 0], [-0.51, 4.54, 0], [0, 0, 3.34]]}, {"site": "P", "mean": 3.6, "tensor": [[3.78, -0.58, 0], [0.58, 3.78, 0], [0, 0, 3.22]]}, {"site": "O", "mean": -1.59, "tensor": [[-1.17, -0.12, -0.03], [-0.31, -2.49, -0.6], [-0.06, -0.56, -1.12]]}, {"site": "F", "mean": -0.89, "tensor": [[-0.56, 0.04, 0], [-0.04, -0.56, 0], [0, 0, -1.53]]}], "infrared_active_frequencies_cm-1": [142, 209, 246, 377, 394, 489, 612, 905, 1064, 1121], "permittivity_that_each_adds": [0.43, 0.13, 0.86, 0.02, 0.17, 0.16, 0.1, 0.07, 0.07, 0.38], "other_optical_frequencies_cm-1": [118, 195, 208, 345, 411, 510, 598, 925, 1090, 1114], "highest_polar_longitudinal_frequency_cm-1": 1248}, "structure": {"cell": {"a": 5.005, "c": 6.66}, "sites": [["Sn", "1a", 0, 0, 0], ["P", "2d", "1/3", "2/3", 0.2386], ["O", "6g", 0.0645, 0.356, 0.1785], ["F", "2d", "1/3", "2/3", 0.4699]], "relaxed_in": "r²SCAN+rVV10", "starting_structure": "a calculated one from the Open Quantum Materials Database"}, "ground_state": {"method": "r²SCAN+rVV10", "program": "dft", "energy_above_hull_meV_per_atom": 0, "magnetic_order": "none"}, "notes_on_the_results": {"notes": ["Of the 2.39 that the ions add to the mean permittivity, 0.86 comes from the vibration at 246 cm⁻¹ (kinetic energy 46% Sn, 29% F and 20% O), 0.43 from that at 142 cm⁻¹ (55% O and 38% F) and 0.38 from that at 1121 cm⁻¹ (62% O and 38% P). The polar vibrations' mean frequency, weighted by what each adds and taken over inverse squares, is 241 cm⁻¹.", "The lowest optical vibration's kinetic energy is 65% O, 23% F and 12% P, and the highest one's 62% O and 38% P.", "The structure's symmetry forbids piezoelectricity.", "The remaining notes are on the crystal's structure and ground state.", "The crystal's relaxation moved far from the starting structure."]}, "run_times": {"this_property": ["r²SCAN+rVV10 finite-difference Γ-point phonons with their ground state (11 atoms, 81 k-points): 26 s on 16 vCPUs (AMD EPYC).", "r²SCAN DFPT permittivity and Born charges with their ground state (11 atoms, 81 k-points, further k-points of its own for the field's response): 7 s on 16 vCPUs (AMD EPYC).", "Together these used 8.8 vCPU-minutes."]}}